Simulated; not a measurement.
{"formula": "LaTaN3", "space_group": "Cm", "property": "band gap under pressure", "method": {"name": "r²SCAN, from cells of slightly less and more volume with the shape and atoms relaxed, at 0 K", "program": "dft", "known_error": "In our tests of r²SCAN on nine mostly stiff crystals without moments, the gap's dE/d ln V was on average 1.0 eV from the measured one and its dE/dP 7 meV per GPa, though a soft crystal's error per GPa can be many times that."}, "notes": ["The slopes leave out spin–orbit coupling, which can change them.", "The remaining notes are on the crystal's structure and ground state.", "The gap in r²SCAN is typically 20 to 30% too narrow, by our tests."], "structure": {"cell": {"a": 12.033, "b": 4.097, "c": 6.015, "beta": 113.26}, "sites": [["La", "2a", 0, 0, 0], ["La", "2a", 0.216, 0, 0.6355], ["Ta", "2a", 0.4575, 0, 0.4362], ["Ta", "2a", 0.749, 0, 0.1481], ["N", "2a", 0.2565, 0, 0.2246], ["N", "2a", 0.4321, 0, 0.7579], ["N", "2a", 0.5611, 0, 0.8002], ["N", "2a", 0.5904, 0, 0.3187], ["N", "2a", 0.7835, 0, 0.8726], ["N", "2a", 0.9282, 0, 0.3757]], "relaxed_in": "r²SCAN", "starting_structure": "a calculated one from the Alexandria database"}, "values": {"gap_slope_with_pressure_meV_per_GPa": -76.3, "gap_slope_with_log_volume_eV": 8.22, "least_direct_gap_slope_with_log_volume_eV": 6.95, "hydrostatic_bulk_modulus_GPa": 108}, "ground_state": {"method": "r²SCAN", "program": "dft", "energy_above_hull_meV_per_atom": 62, "band_gap_eV": 1.75, "band_gap_with_spin_orbit_eV": 1.73, "magnetic_order": "none"}, "notes_on_the_results": {"notes": ["With 2% less and more volume (steps of 0.02 in ln V), and the shape and atoms relaxed, the pressure changes by +2.57 and −1.74 GPa, which is a bulk modulus of 108 GPa. Each 1% of volume changes a by 0.68%, b by −0.20% and c by 0.73%, and the angles too.", "The r²SCAN gap changes by −160 meV when squeezed and by +169 meV when stretched, so dE/d ln V is 8.22 eV and dE/dP is −76.3 meV per GPa.", "The least direct gap changes by −136 meV when squeezed and by +142 meV when stretched, so its dE/d ln V is 6.95 eV and its dE/dP is −64.5 meV per GPa."]}, "run_times": {"this_property": ["r²SCAN relaxation in a fixed cell, 9 runs (10 atoms, 270 k-points): from 14 s (4 steps) to 30 s (6 steps) on 16 vCPUs (AMD EPYC), summing to 3.7 min.", "r²SCAN single point with band energies, 3 runs (10 atoms): from 18 s (64 k-points, bands at 79 k-points) to 22 s (64 k-points, bands at 75 k-points) on 4 vCPUs (AMD EPYC), summing to 58 s.", "Together these used 64 vCPU-minutes."]}}